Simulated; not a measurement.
{"formula": "Y2BiO2", "space_group": "I4/mmm", "property": "barrier to an atom's migration", "of": {"atom": "O", "mechanism": "vacancy", "path": "the easiest"}, "method": {"name": "r²SCAN in a supercell, on paths from nudged elastic bands in the learned potential PET-MAD", "program": "The DFT code, with UPET 0.3.1 and ASE 3.30 for the paths"}, "notes": ["The barrier is the least energy, above the lowest form of one isolated vacancy, at which the hops that were found join into an endless path. The energy to make the vacancy, its binding to other defects, and zero-point motion are left out.", "The supercell has 45 atoms and repeats every 10.6 Å, with the crystal's lattice held. The vacancy is neutral, since the crystal is a metal.", "The potential's own values and the size corrections come from structures that the learned potential PET-MAD relaxed and DFT didn't. The potential was trained on r²SCAN.", "Each energy has its own size correction, for the strain between the defect and its periodic copies, which the potential finds in a cell of 270 atoms.", "Fixed settings of the search for hops, unless a run says otherwise: BFGS relaxes the defect's forms to 0.015 eV/Å or for 150 steps, whichever comes first. A band starts with 5 to 9 images between its ends, and has springs of 1 eV/Å² and the improved tangent. FIRE moves it to 0.3 eV/Å or for 25 steps, and then, with its top image climbing and looser limits for the others, to 0.04 eV/Å or for 80 steps. A band that passes a resting place is split there. A top image that hasn't settled is then moved on its own, by BFGS. A hop is given up if its ends relax to other places, if over 0.12 eV/Å is left on its top image, or if an atom jumps over 2.2 Å between images. In a larger cell BFGS relaxes each form and saddle to 0.01 eV/Å or for 110 steps, with a saddle kept from moving along its band. Any band still running 120 minutes into the search is stopped, and so is any relaxation at 180 minutes.", "Fixed settings of DFT's correction of a hop: it takes up to 10 quasi-Newton steps, which start from the potential's force constants and move no atom over 0.2 Å. They end once the next is predicted to change the energy by under 0.02 eV, or 0.06 after the last that is allowed, and that change is added. A saddle whose first forces reach 0.15 eV/Å (rms) is also tested by a step off it, if any step is left.", "The values leave out spin–orbit coupling."], "caution": "Some of these results are doubtful; see the notes after them.", "values": {"barrier_eV": 0.92, "path_crosses_the_crystal": "in the ab plane", "hops_calculated_in_DFT": [{"between": "two O sites", "length_Å": 2.74, "direction": "along ⟨110⟩", "saddle_above_the_lowest_form_eV": 0.92}], "neighbours_of_the_moving_atom": {"at_the_limiting_saddle": "2 Y at 2.06 Å and 4 O at 3.00 Å", "nearest_other_atom_there": "Y at 3.36 Å", "nearest_Y_there_had_they_not_moved": "1.75 Å", "nearest_Y_when_it_is_on_its_lattice_site": "4 at 2.22 Å"}, "size_correction_in_the_barrier_eV": -0.03, "by_the_learned_potential_alone": {"barrier_eV": 1.03, "energies_along_the_limiting_hop_without_size_correction_eV": [0.0, 0.28, 0.82, 1.06, 0.83, 0.27, 0.01], "limiting_hop_bows_by_Å": 0.0}}, "structure": {"cell": {"a": 3.869, "c": 13.491}, "sites": [["Y", "4e", 0, 0, 0.3314], ["Bi", "2a", 0, 0, 0], ["O", "4d", 0, 0.5, 0.25]], "relaxed_in": "r²SCAN", "starting_structure": "a calculated one from the Materials Project"}, "ground_state": {"method": "r²SCAN", "program": "dft", "energy_above_hull_meV_per_atom": 0, "magnetic_order": "none"}, "notes_on_the_results": {"notes": ["On the potential's vacancy and saddle, r²SCAN found forces of 0.14 eV/Å (rms). Relaxing them in r²SCAN moved atoms by up to 0.09 Å. That took 1 step for the vacancy and 1 step for the saddle.", "No barrier is given for all three directions, since O's sites don't join up in all three directions by hops of up to 6.3 Å, the longest that the search follows.", "In the supercell the potential has 1.06 eV for the saddle that limits its own easiest path, and on the same structures, with no atom moved, a second potential, PET-OMat, has 0.95 eV.", "The search follows a limited number of forms and hops, and can miss a lower path. Of 2 candidate hops, 1 was followed to a saddle."]}, "run_times": {"this_property": ["The learned potential PET-MAD, relaxations and nudged elastic bands for a vacancy's hops (44 atoms, at least 1 path, minima and saddles relaxed again with 269 atoms): 59 s on 16 vCPUs (Intel Xeon).", "The learned potential PET-MAD, finite-difference Hessian to precondition DFT's steps, 2 runs (44 atoms): 27 to 28 s each on 4 vCPUs (Intel Xeon).", "r²SCAN single point, 4 runs (44 atoms, 75 k-points): 61 s to 1.9 min each on 16 vCPUs (AMD EPYC), summing to 5.0 min.", "Together these used 1.7 vCPU-hours."]}}